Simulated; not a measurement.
{"molecule": "TiCl(OMe)2", "what": "How chlorodimethoxotitanium ionises, takes up an electron and breaks into ions, in the gas", "formula": "C2H6ClO2Ti", "ligands": {"OMe": "methoxo"}, "about": "Each species is calculated as one molecule in vacuum, in its lowest form found. Molecules are chosen to fill series, and some have never been made.", "series": ["The ions of MCl(OMe)2, in the gas", "The ions of Ti(OMe)2X, in the gas", "The ions of TiClX2, in the gas", "The ions of TiClₙ(OMe)2, in the gas", "The ions of TiCl₃₋ₙ(OMe)ₙ, in the gas", "The ions of TiCl(OMe)ₙ, in the gas", "Ions by the loss of Cl from MCl(OMe)2, in the gas", "Ions by the loss of X from Ti(OMe)2X, in the gas", "Ions by the loss of Cl from TiClX2, in the gas", "Ions by the loss of Cl from TiCl₃₋ₙ(OMe)ₙ, in the gas", "Ions by the loss of Cl from TiCl(OMe)ₙ, in the gas", "Ions by the loss of OMe from MCl(OMe)2, in the gas", "Ions by the loss of OMe from Ti(OMe)2X, in the gas", "Ions by the loss of X from TiClX2, in the gas", "Ions by the loss of OMe from TiClₙ(OMe)2, in the gas", "Ions by the loss of OMe from TiCl₃₋ₙ(OMe)ₙ, in the gas", "Ions by the loss of OMe from TiCl(OMe)ₙ, in the gas"], "method": {"program": "PySCF 2.15.1, with density fitting. Our own code converges most of its orbitals, by direct minimisation, moves the atoms, and does some of its sums in a faster order.", "structures": "Relaxed in ωB97X-D3(BJ) and def2-TZVP (def2-SVP on C and H past 12 atoms), with core potentials beyond Kr, and with diffuse s and p functions for an anion. Differences of its forces gave the harmonic vibrations. Hirshfeld's charges and spins rest on spherical, spin-restricted Hartree–Fock atoms in their ground configurations, with fractional fillings.", "search": "A neutral's shapes, conformers and spins were searched with the learned potential OrbMol-v2, and then with DFT. Each ion was relaxed in its likely spins, first in def2-SVP, from the neutral's structure, from forms that the potential proposed and, with up to 8 atoms, from stretched and bent ones. It's the lowest form that any start reached, even if its bonds changed. Other isomers weren't searched for, and may lie lower.", "energies": "Differences of single points on those structures, with all electrons and scalar relativity (X2C), in x2c-TZVPPall with diffuse s, p and d functions (on H, x2c-TZVPall with a diffuse s). Each electronic state is the lowest found in ωB97X-D3(BJ), and the other methods start from it. Open shells are unrestricted, and so is a singlet where that was found to lower it. The main method is ωB97M-V, whose VV10 term is added after convergence, and B2GP-PLYP is a double hybrid. Each species has the spin that is lowest in ωB97M-V, unless all three other functionals put another lower. PBE0, and r²SCAN more so, tend to spread a hole or an extra electron too widely, which makes such ions too stable. An anion counts only if it holds its electron, in ωB97M-V and at its own structure, since the energy of one that doesn't depends on the basis.", "CCSD(T)": "On BHandHLYP's determinant of the same state, in x2c-QZVPPall with diffuse s to f functions (on H, x2c-TZVPPall with diffuse s and p). The empty orbitals are cut to the natural ones with fillings over about 10⁻⁴, and MP2 adds the rest. The valence is correlated, with the outer core of groups 1 to 12 and the filled d shell of groups 13 and 14. It isn't extrapolated to a complete basis.", "shared_terms": "Every method's value includes the same spin–orbit shift, from two-component X2C with Boettger's screening, in a split-valence basis, with 30% exact and 70% non-collinear Slater exchange, whose spin part is scaled where a transition metal's spin would otherwise change. In tests that scaling itself lowered a state by up to 0.14 eV (2% of an ionisation energy), and which states had it isn't recorded. The shift can also miss much of a degenerate level's lowering, which matters most in small radicals of heavy metals. Adiabatic values and thresholds are for 0 K, with the same unscaled zero-point energies. Vertical ones have none. An affinity is positive where the anion lies below the neutral.", "neutrals_whose_search_was_refined_in_PBE0-D3(BJ)_in_dft": ["TiCl(OMe)2", "Ti(OMe)2", "OCH3"]}, "checks_against_measurements": ["On 24 measured vertical ionisation energies of transition metals' compounds (d⁰ and d¹⁰ halides and oxides, metallocenes and two carbonyls), ωB97M-V is off by a mean of 0.22 eV (2.3%), which passes the limit of 5% that was set beforehand, as do its trends. It had no case like this one, so this counts as unchecked.", "On 23 measured adiabatic ionisation energies of transition metals' compounds (small oxides, carbonyls, Cp compounds and three monofluorides), ωB97M-V is off by a mean of 0.22 eV (2.9%), which passes the limit of 5% that was set beforehand, as do its trends. It had no case like this one, so this counts as unchecked.", "On 36 measured adiabatic electron affinities of transition metals' compounds (mostly oxides and carbonyls, with only two halides), ωB97M-V is off by a mean of 0.20 eV (9.8%), which passes the limit of 12% that was set beforehand, as do its trends. It had no case like this one, so this counts as unchecked.", "On 14 measured vertical detachment energies (two thirds of them of metal halides' closed-shell anions), ωB97M-V is off by a mean of 0.13 eV (2.7%), but that is too few to judge. It gave no value for 1 more. Its mean signed error is -2.0%, and its largest is 0.22 eV. Its differences between related molecules are 17% off, and 5 of the 5 that are clearly not zero have the right sign. The other methods' mean errors are PBE0-D3(BJ) 11.1% on 14, r²SCAN-D4 15.0% on 14, B2GP-PLYP-D3(BJ) 5.4% on 14, CCSD(T) 1.2% on 14.", "On 16 measured thresholds of dissociative ionisation (of halomethanes, three hydrides and three carbonyls), ωB97M-V is off by a mean of 0.25 eV (2.1%), which passes the limit of 3% that was set beforehand, as do its trends. It had no case like this one, so this counts as unchecked.", "Vertical affinities and the other thresholds have no check of their own."], "check_of_the_search": "120 of these molecules, of up to 25 atoms, were drawn at random and calculated again from other starts, with twice the search. Of 63 main-group ones, 59 kept their ionisation energies and adiabatic affinity within 0.05 eV (about 0.5% of an ionisation energy), and in 1 a value changed by over 0.2 eV or only one search found the ion. Of 57 with a transition metal, 54 kept their ionisation energies and adiabatic affinity within 0.05 eV (about 0.5% of an ionisation energy), and in none a value changed by over 0.2 eV or only one search found the ion.", "check_in_a_second_code": "Psi4 1.11 repeated ωB97M-V's single points for 56 small molecules drawn at random, from its own first guess and with no search for the electronic state. Of 99 adiabatic ionisation energies and affinities, 88 agree within 0.02 eV (about 0.2% of an ionisation energy, or 1% of an affinity), and 9 differ by over 0.1 eV. In 8 of those Psi4's total energies are the higher, as they would be if it stopped in a higher state. The median difference is 0.3 meV. ", "doubts": ["Some of these results are doubtful; see the notes after them."], "ionisation": {"vertical_ionisation_energy": {"eV": {"ωB97M-V": 7.82, "PBE0-D3(BJ)": 7.63, "r²SCAN-D4": 7.31, "B2GP-PLYP-D3(BJ)": 7.38, "CCSD(T)": 7.53}, "agreement": "They agree on its sign, and span 0.51 eV (7% of ωB97M-V's).", "of_which_eV": {"spin–orbit": 0.0}}, "adiabatic_ionisation_energy": {"eV": {"ωB97M-V": 7.52, "PBE0-D3(BJ)": 7.36, "r²SCAN-D4": 7.09, "B2GP-PLYP-D3(BJ)": 7.16, "CCSD(T)": 7.27}, "agreement": "They agree on its sign, and span 0.43 eV (6% of ωB97M-V's).", "of_which_eV": {"zero-point": 0.03, "spin–orbit": 0.0}}, "the_ion's_relaxation_from_the_neutral's_structure_in_ωB97M-V_eV": -0.33, "the_orbital_that_is_emptied_in_ωB97M-V": {"percent_on": {"Ti 3d": 78, "Ti 4s": 14, "beyond the free atoms' filled and partly filled shells": 6}, "rms_radius_Å": 1.2, "without_that_electron_it_is_a": "singlet"}}, "attachment": {"vertical_electron_affinity": {"eV": {"ωB97M-V": 0.35, "PBE0-D3(BJ)": 0.22, "r²SCAN-D4": 0.25, "B2GP-PLYP-D3(BJ)": 0.27, "CCSD(T)": 0.43}, "agreement": "They agree on its sign, and span 0.21 eV (60% of ωB97M-V's).", "of_which_eV": {"spin–orbit": 0.0}}, "adiabatic_electron_affinity": {"eV": {"ωB97M-V": 0.62, "PBE0-D3(BJ)": 0.58, "r²SCAN-D4": 0.45, "B2GP-PLYP-D3(BJ)": 0.46}, "of_which_eV": {"zero-point": 0.09, "spin–orbit": 0.0}}, "anion's_vertical_detachment_energy": {"eV": {"ωB97M-V": 1.07, "PBE0-D3(BJ)": 1.05, "r²SCAN-D4": 0.9, "B2GP-PLYP-D3(BJ)": 0.94, "CCSD(T)": 0.95}, "agreement": "They agree on its sign, and span 0.17 eV (16% of ωB97M-V's).", "of_which_eV": {"spin–orbit": 0.0}}, "the_ion's_relaxation_from_the_neutral's_structure_in_ωB97M-V_eV": -0.19, "the_extra_electron's_orbital_in_the_relaxed_anion_in_ωB97M-V": {"percent_on": {"Ti 3d": 86, "Cl 3p": 6, "beyond the free atoms' filled and partly filled shells": 6}, "rms_radius_Å": 1.2, "without_that_electron_it_is_a": "doublet"}}, "breaking": {"a_threshold_is": "The least energy that an electron has to bring, for two parts at rest in their lowest forms. An ion can appear later than that, since no barrier or rate of breaking is calculated, and attachment happens only at the molecule's resonances, which aren't calculated either. A negative threshold means that the step gives out energy. To break a bond into neutrals or an ion pair, an electron usually has to excite the molecule first, which can take several eV more than the energy given. Only the breaks that are listed were calculated, and another, such as one within a ligand or the loss of H2 or HX, may need less.", "breaks": [{"parts": [{"species": "Ti(OMe)2", "name": "dimethoxotitanium", "spins": {"Ti(OMe)2": "triplet", "Ti(OMe)2⁺": "doublet", "Ti(OMe)2⁻": "doublet"}, "in_ωB97M-V_eV": {"adiabatic ionisation energy": 6.35, "adiabatic electron affinity": 0.58}}, {"species": "Cl", "name": "chlorine atom", "spins": {"Cl": "doublet", "Cl⁺": "triplet", "Cl⁻": "singlet"}, "in_ωB97M-V_eV": {"adiabatic ionisation energy": 12.99, "adiabatic electron affinity": 3.59}}], "thresholds": [{"bond dissociation energy at 0 K": "TiCl(OMe)2 → Ti(OMe)2 + Cl", "eV": {"ωB97M-V": 4.9, "PBE0-D3(BJ)": 4.87, "r²SCAN-D4": 5.02, "B2GP-PLYP-D3(BJ)": 4.9, "CCSD(T)": 5.0}, "agreement": "They agree on its sign, and span 0.15 eV (3% of ωB97M-V's).", "of_which_eV": {"zero-point": -0.05, "spin–orbit": -0.04}}, {"dissociative ionisation": "e⁻ + TiCl(OMe)2 → Ti(OMe)2⁺ + Cl + 2 e⁻", "eV": {"ωB97M-V": 11.25, "PBE0-D3(BJ)": 11.25, "r²SCAN-D4": 11.36, "B2GP-PLYP-D3(BJ)": 11.23, "CCSD(T)": 11.37}, "agreement": "They agree on its sign, and span 0.14 eV (1% of ωB97M-V's).", "of_which_eV": {"zero-point": -0.02, "spin–orbit": -0.04}, "dissociation_energy_of_TiCl(OMe)2⁺_into_these_in_ωB97M-V_eV": 3.73}, {"dissociative ionisation": "e⁻ + TiCl(OMe)2 → Ti(OMe)2 + Cl⁺ + 2 e⁻", "eV": {"ωB97M-V": 17.88, "PBE0-D3(BJ)": 17.84, "r²SCAN-D4": 18.05, "B2GP-PLYP-D3(BJ)": 17.79, "CCSD(T)": 17.9}, "agreement": "They agree on its sign, and span 0.26 eV (1% of ωB97M-V's).", "of_which_eV": {"zero-point": -0.05, "spin–orbit": -0.01}, "dissociation_energy_of_TiCl(OMe)2⁺_into_these_in_ωB97M-V_eV": 10.36}, {"dissociative attachment": "e⁻ + TiCl(OMe)2 → Ti(OMe)2⁻ + Cl", "eV": {"ωB97M-V": 4.32, "PBE0-D3(BJ)": 4.48, "r²SCAN-D4": 4.68, "B2GP-PLYP-D3(BJ)": 4.51, "CCSD(T)": 4.42}, "agreement": "They agree on its sign, and span 0.36 eV (8% of ωB97M-V's).", "of_which_eV": {"zero-point": -0.09, "spin–orbit": -0.04}, "dissociation_energy_of_TiCl(OMe)2⁻_into_these_in_ωB97M-V_eV": 4.94}, {"dissociative attachment": "e⁻ + TiCl(OMe)2 → Ti(OMe)2 + Cl⁻", "eV": {"ωB97M-V": 1.31, "PBE0-D3(BJ)": 1.35, "r²SCAN-D4": 1.45, "B2GP-PLYP-D3(BJ)": 1.39, "CCSD(T)": 1.48}, "agreement": "They agree on its sign, and span 0.17 eV (13% of ωB97M-V's).", "of_which_eV": {"zero-point": -0.05, "spin–orbit": 0.0}, "dissociation_energy_of_TiCl(OMe)2⁻_into_these_in_ωB97M-V_eV": 1.93}, {"ion pair": "e⁻ + TiCl(OMe)2 → Ti(OMe)2⁺ + Cl⁻ + e⁻", "eV": {"ωB97M-V": 7.66, "PBE0-D3(BJ)": 7.73, "r²SCAN-D4": 7.78, "B2GP-PLYP-D3(BJ)": 7.73, "CCSD(T)": 7.85}, "agreement": "They agree on its sign, and span 0.19 eV (2% of ωB97M-V's).", "of_which_eV": {"zero-point": -0.02, "spin–orbit": 0.0}}]}, {"parts": [{"species": "TiCl(OMe)", "name": "chloro(methoxo)titanium", "spins": {"TiCl(OMe)": "triplet", "TiCl(OMe)⁺": "doublet", "TiCl(OMe)⁻": "doublet"}, "in_ωB97M-V_eV": {"adiabatic ionisation energy": 7.15, "adiabatic electron affinity": 0.95}}, {"species": "OCH3", "name": "methoxy radical", "spins": {"OCH3": "doublet", "OCH3⁺": "singlet", "OCH3⁻": "singlet"}, "in_ωB97M-V_eV": {"adiabatic ionisation energy, to OCH3⁺ (rearranged)": 7.17, "adiabatic electron affinity": 1.46}, "notes": ["OCH3⁺ has 1 stretched or broken C–H bond (1.89 Å) and 1 new O–H contact at a bonding distance (0.98 Å).", "In the search's def2-SVP, the lowest form with the neutral's bonds is a triplet 3.5 eV higher, which may not be a minimum."]}], "thresholds": [{"bond dissociation energy at 0 K": "TiCl(OMe)2 → TiCl(OMe) + OCH3", "eV": {"ωB97M-V": 4.5, "PBE0-D3(BJ)": 4.43, "r²SCAN-D4": 4.56, "B2GP-PLYP-D3(BJ)": 4.65, "CCSD(T)": 4.82}, "agreement": "They agree on its sign, and span 0.39 eV (9% of ωB97M-V's).", "of_which_eV": {"zero-point": -0.15, "spin–orbit": 0.0}}, {"dissociative ionisation": "e⁻ + TiCl(OMe)2 → TiCl(OMe)⁺ + OCH3 + 2 e⁻", "eV": {"ωB97M-V": 11.65, "PBE0-D3(BJ)": 11.56, "r²SCAN-D4": 11.62, "B2GP-PLYP-D3(BJ)": 11.76, "CCSD(T)": 12.0}, "agreement": "They agree on its sign, and span 0.44 eV (4% of ωB97M-V's).", "of_which_eV": {"zero-point": -0.13, "spin–orbit": 0.0}, "dissociation_energy_of_TiCl(OMe)2⁺_into_these_in_ωB97M-V_eV": 4.13}, {"dissociative ionisation": "e⁻ + TiCl(OMe)2 → TiCl(OMe) + OCH3⁺ (rearranged) + 2 e⁻", "eV": {"ωB97M-V": 11.67, "PBE0-D3(BJ)": 11.79, "r²SCAN-D4": 12.0, "B2GP-PLYP-D3(BJ)": 11.82, "CCSD(T)": 11.97}, "agreement": "They agree on its sign, and span 0.33 eV (3% of ωB97M-V's).", "of_which_eV": {"zero-point": -0.04, "spin–orbit": 0.0}, "dissociation_energy_of_TiCl(OMe)2⁺_into_these_in_ωB97M-V_eV": 4.15}, {"dissociative attachment": "e⁻ + TiCl(OMe)2 → TiCl(OMe)⁻ + OCH3", "eV": {"ωB97M-V": 3.55, "PBE0-D3(BJ)": 3.73, "r²SCAN-D4": 3.86, "B2GP-PLYP-D3(BJ)": 3.9, "CCSD(T)": 3.9}, "agreement": "They agree on its sign, and span 0.35 eV (10% of ωB97M-V's).", "of_which_eV": {"zero-point": -0.17, "spin–orbit": 0.0}, "dissociation_energy_of_TiCl(OMe)2⁻_into_these_in_ωB97M-V_eV": 4.17}, {"dissociative attachment": "e⁻ + TiCl(OMe)2 → TiCl(OMe) + OCH3⁻", "eV": {"ωB97M-V": 3.04, "PBE0-D3(BJ)": 3.05, "r²SCAN-D4": 3.17, "B2GP-PLYP-D3(BJ)": 3.15, "CCSD(T)": 3.28}, "agreement": "They agree on its sign, and span 0.24 eV (8% of ωB97M-V's).", "of_which_eV": {"zero-point": -0.18, "spin–orbit": 0.0}, "dissociation_energy_of_TiCl(OMe)2⁻_into_these_in_ωB97M-V_eV": 3.66}, {"ion pair": "e⁻ + TiCl(OMe)2 → TiCl(OMe)⁺ + OCH3⁻ + e⁻", "eV": {"ωB97M-V": 10.18, "PBE0-D3(BJ)": 10.19, "r²SCAN-D4": 10.23, "B2GP-PLYP-D3(BJ)": 10.26, "CCSD(T)": 10.45}, "agreement": "They agree on its sign, and span 0.27 eV (3% of ωB97M-V's).", "of_which_eV": {"zero-point": -0.16, "spin–orbit": 0.0}}]}], "notes": ["In ωB97M-V the lowest dissociative ionisation here is e⁻ + TiCl(OMe)2 → Ti(OMe)2⁺ + Cl + 2 e⁻, at 11.25 eV. It's the lowest in the other methods too.", "In ωB97M-V the lowest dissociative attachment here is e⁻ + TiCl(OMe)2 → Ti(OMe)2 + Cl⁻, at 1.31 eV. It's the lowest in the other methods too."]}, "structures": [{"species": "TiCl(OMe)2", "spin": "doublet", "⟨S²⟩_in_ωB97M-V": 0.75, "in_ωB97X-D3(BJ)": {"parts": [{"part": "Ti", "count": 1, "Hirshfeld_charge_e": 0.58, "Hirshfeld_spin": 0.99}, {"part": "Cl", "count": 1, "distances_Å": {"Ti–Cl": 2.25}, "Hirshfeld_charge_e": -0.26, "Hirshfeld_spin": 0.01}, {"part": "OMe", "count": 2, "distances_Å": {"Ti–O": 1.777}, "Hirshfeld_charge_e": -0.16, "Hirshfeld_spin": 0.0}], "angles_degrees": {"Cl–Ti–O": [120], "O–Ti–O": [121]}, "zero_point_energy_eV": 2.313, "atoms_Å": "Ti 0.000 0.000 0.000; Cl -1.237 -1.753 0.678; C 1.180 0.173 -2.942; O 0.633 0.045 -1.660; H 1.883 -0.644 -3.131; H 0.385 0.135 -3.692; H 1.711 1.126 -3.035; C 0.652 2.424 1.943; O 0.337 1.329 1.130; H 1.336 2.113 2.739; H -0.258 2.826 2.398; H 1.131 3.211 1.352"}}, {"species": "TiCl(OMe)2⁺", "spin": "singlet", "spins_relaxed": ["singlet", "triplet"], "starts_relaxed": {"by the learned potential": 30, "by DFT": 3}, "in_ωB97X-D3(BJ)": {"parts": [{"part": "Ti", "count": 1, "Hirshfeld_charge_e": 0.94}, {"part": "Cl", "count": 1, "distances_Å": {"Ti–Cl": 2.15}, "Hirshfeld_charge_e": -0.06}, {"part": "OMe", "count": 2, "distances_Å": {"Ti–O": 1.702}, "Hirshfeld_charge_e": 0.06}], "angles_degrees": {"Cl–Ti–O": [114], "O–Ti–O": [114]}, "zero_point_energy_eV": 2.344, "atoms_Å": "Ti 0.000 0.000 0.000; Cl -1.980 -0.798 0.259; C 0.829 0.418 -2.979; O 0.511 0.085 -1.622; H 1.219 1.435 -3.007; H 1.578 -0.292 -3.327; H -0.082 0.331 -3.570; C 0.510 2.733 1.410; O 0.311 1.405 0.911; H 1.160 2.664 2.282; H -0.462 3.136 1.691; H 0.974 3.336 0.630"}}, {"species": "TiCl(OMe)2⁻", "spin": "triplet", "⟨S²⟩_in_ωB97M-V": 2.0, "spins_relaxed": ["singlet", "triplet"], "electronic_energies_of_other_low_spins_over_this_one_eV": {"singlet": {"ωB97M-V": 0.06, "PBE0-D3(BJ)": 0.15, "r²SCAN-D4": 0.03, "B2GP-PLYP-D3(BJ)": 0.16, "note": "This is a mixture of spins (⟨S²⟩ is 0.46 in ωB97M-V), so the pure singlet's gap may differ much."}}, "starts_relaxed": {"by the learned potential": 52, "by DFT": 4}, "in_ωB97X-D3(BJ)": {"parts": [{"part": "Ti", "count": 1, "Hirshfeld_charge_e": 0.21, "Hirshfeld_spin": 1.85}, {"part": "Cl", "count": 1, "distances_Å": {"Ti–Cl": 2.416}, "Hirshfeld_charge_e": -0.46, "Hirshfeld_spin": 0.07}, {"part": "OMe", "count": 2, "distances_Å": {"Ti–O": 1.88}, "Hirshfeld_charge_e": -0.37, "Hirshfeld_spin": 0.04}], "angles_degrees": {"Cl–Ti–O": [113, 114], "O–Ti–O": [133]}, "zero_point_energy_eV": 2.226, "atoms_Å": "Ti 0.000 0.000 0.000; Cl -2.023 -1.209 0.534; C 1.234 -0.414 -2.970; O 0.611 -0.297 -1.753; H 1.258 0.545 -3.517; H 2.280 -0.753 -2.869; H 0.721 -1.143 -3.621; C 1.313 1.854 2.309; O 0.645 1.040 1.429; H 2.364 1.544 2.445; H 0.843 1.845 3.307; H 1.329 2.905 1.970"}}], "notes_on_the_results": {"doubts": ["ωB97M-V is 0.35 eV from CCSD(T) for e⁻ + TiCl(OMe)2 → TiCl(OMe)⁻ + OCH3 (and over 0.35 eV for 1 more threshold), so the main value is unsure.", "CCSD(T) is unsure, since its triples move it by 0.69 eV for the vertical ionisation energy.", "The singlet of TiCl(OMe)2⁻ lies too close to its triplet to be sure of its spin.", "The methods disagree on the spin of TiCl(OMe)2⁻: in CCSD(T) the singlet, at the neutral's structure, is 0.08 eV below the relaxed triplet that is given, in electronic energy.", "In the reference determinant of B2GP-PLYP-D3(BJ), Ti(OMe)2⁻ is a mixture of spins (⟨S²⟩ is 1.08, against 0.75 for a pure doublet), which makes B2GP-PLYP-D3(BJ) less sure.", "In the reference determinant of B2GP-PLYP-D3(BJ), TiCl(OMe)⁻ is a mixture of spins (⟨S²⟩ is 0.99, against 0.75 for a pure doublet), which makes B2GP-PLYP-D3(BJ) less sure."]}, "run_times": ["ωB97X-D3(BJ) relaxations of a neutral species, with its vibrations, and its single points in four functionals and with spin–orbit coupling, and its ions at that structure, its Hartree–Fock orbitals and its dipole in small fields, in PySCF (12 atoms): 1,551 s on 8 vCPUs (AMD EPYC).", "CCSD(T) in a quadruple-zeta basis, in PySCF, 12 runs (11 to 12 atoms): 450 to 6,018 s each on 16 vCPUs (AMD EPYC).", "search over the ions' shapes, conformers and spins, with the learned potential OrbMol-v2, 4 runs (5 to 12 atoms): 25 to 58 s each on 4 vCPUs (AMD EPYC, Intel Xeon).", "ωB97X-D3(BJ) relaxations of a cation, with its vibrations, and its single points in four functionals and with spin–orbit coupling, in PySCF (12 atoms): 838 s on 8 vCPUs (AMD EPYC).", "ωB97X-D3(BJ) relaxations of an anion, with its vibrations, and its single points in four functionals and with spin–orbit coupling, in PySCF (12 atoms): 924 s on 8 vCPUs (AMD EPYC).", "ωB97X-D3(BJ) relaxations of a neutral species, with its vibrations, and its single points in four functionals and with spin–orbit coupling, and its ions at that structure, its Hartree–Fock orbitals and its dipole in small fields, in PySCF, 4 runs (1 to 11 atoms): 20 to 1,536 s each on 4 vCPUs (AMD EPYC).", "ωB97X-D3(BJ) relaxations of a cation, with its vibrations, and its single points in four functionals and with spin–orbit coupling, in PySCF, 4 runs (1 to 11 atoms): 14 to 902 s each on 4 vCPUs (AMD EPYC, Intel Xeon).", "ωB97X-D3(BJ) relaxations of an anion, with its vibrations, and its single points in four functionals and with spin–orbit coupling, in PySCF, 4 runs (1 to 11 atoms): 13 to 1,983 s each on 4 vCPUs (AMD EPYC, Intel Xeon).", "CCSD(T) in a quadruple-zeta basis, in PySCF, 6 runs (1 to 5 atoms): 6 to 30 s each on 4 vCPUs (AMD EPYC).", "search over shapes, conformers and spins, with the learned potential OrbMol-v2 (7 atoms): 35 s on 4 vCPUs (AMD EPYC).", "CCSD(T) in a quadruple-zeta basis, in PySCF, 6 runs (7 atoms): 270 to 1,490 s each on 8 vCPUs (AMD EPYC, Intel Xeon)."]}